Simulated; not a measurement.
{"formula": "AgTaS3", "space_group": "Cmcm", "property": "Raman spectrum", "method": {"name": "harmonic modes at Γ, from force constants by perturbation theory in r²SCAN", "program": "The DFT code, with our own scripts for the modes and their symmetries", "known_error": "In our tests on 8 metals, half of 23 measured Raman lines were met within 2.1%, but three were 13 to 15% off."}, "notes": ["Only a few kinds of bond are examined in naming a mode's motion, so it may also stretch others.", "The lines' areas aren't calculated.", "The k-points can move a metal's low modes far: in our tests a denser mesh raised one by half in one metal, and made a large imaginary one real in another.", "The values leave out spin–orbit coupling.", "The remaining notes are on the crystal's structure and ground state.", "A real form can lie above another if it is made at high pressure or temperature. DFT can also misrank two forms, as r²SCAN puts rutile above anatase, and hcp Co above bcc.", "r²SCAN puts Cu's and Ag's filled d levels too high, so such a compound's gap is typically 0.6 to 1.1 eV too narrow, and can close."], "caution": "Some of these results are doubtful; see the notes after them.", "structure": {"cell": {"a": 3.387, "b": 14.137, "c": 7.781}, "sites": [["Ag", "4a", 0, 0, 0], ["Ta", "4c", 0, 0.2627, 0.25], ["S", "4c", 0, 0.8962, 0.25], ["S", "8f", 0, 0.3266, 0.5707]], "relaxed_in": "r²SCAN", "starting_structure": "a calculated one from the Materials Project"}, "values": {"lines_allowed_by_symmetry": 12, "strongest_line_cm-1": null, "strongest_line_percent_of_area": null, "strongest_line_efficiency_1e-9_per_cm_per_sr": null, "total_efficiency_1e-9_per_cm_per_sr": null, "lines": [{"frequency_cm-1": 111, "symmetry": "B1g", "kinetic_energy_and_motion": "Ta 90%"}, {"frequency_cm-1": 126, "symmetry": "Ag", "kinetic_energy_and_motion": "Ta 83%, S 17%"}, {"frequency_cm-1": 163, "symmetry": "B3g", "kinetic_energy_and_motion": "Ta 90%"}, {"frequency_cm-1": 204, "symmetry": "B1g", "kinetic_energy_and_motion": "S 99%; stretches Ta–S"}, {"frequency_cm-1": 248, "symmetry": "B3g", "kinetic_energy_and_motion": "S 97%; stretches Ta–S"}, {"frequency_cm-1": 262, "symmetry": "B3g", "kinetic_energy_and_motion": "S 97%"}, {"frequency_cm-1": 278, "symmetry": "B2g", "kinetic_energy_and_motion": "S 100%; stretches Ta–S"}, {"frequency_cm-1": 298, "symmetry": "B1g", "kinetic_energy_and_motion": "S 91%; stretches Ta–S"}, {"frequency_cm-1": 316, "symmetry": "Ag", "kinetic_energy_and_motion": "S 88%; stretches Ta–S"}, {"frequency_cm-1": 341, "symmetry": "B3g", "kinetic_energy_and_motion": "S 96%"}, {"frequency_cm-1": 349, "symmetry": "Ag", "kinetic_energy_and_motion": "S 98%; stretches Ta–S"}, {"frequency_cm-1": 377, "symmetry": "Ag", "kinetic_energy_and_motion": "S 97%; stretches Ta–S"}], "optical_modes_by_where_symmetry_allows_them": {"Raman": "4Ag + 3B1g + B2g + 4B3g", "infrared": "5B1u + 5B2u + 3B3u", "neither Raman nor infrared": "2Au"}}, "ground_state": {"method": "r²SCAN", "program": "dft", "energy_above_hull_meV_per_atom": 11, "magnetic_order": "none"}, "notes_on_the_results": {"notes": ["In r²SCAN the crystal has no gap, so any laser would be in resonance.", "A separate calculation of its harmonic spectrum, by frozen waves, found no imaginary mode at its own wavevectors.", "The remaining notes are on the crystal's structure and ground state.", "The crystal's relaxation began in space group Cmc2_1 with 10 atoms in the primitive cell, and ended within 0.03 Å of the higher symmetry of space group Cmcm.", "The crystal lies 11 meV per atom above another structure of this formula, one from our own calculations in space group P-1."]}, "run_times": {"this_property": ["r²SCAN DFPT Γ-point phonons with their ground state (10 atoms, 540 k-points): 33 min on 16 vCPUs (Intel Xeon)."]}}